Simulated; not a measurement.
{"formula": "Ru(Se2O5)(SeO4)", "space_group": "Cc", "property": "relaxed structure and formation energy", "method": {"name": "r²SCAN", "program": "dft", "known_error": "On oxides and halides in our tests, it missed measured formation enthalpies by 0.07 eV per atom and volumes by 1% on average. Its competing phases and elements may have used any of our builds. Put on one zero, their energies agreed within 0.13 meV per atom in nine of ten, but about one magnetic run in fifty ended in another state."}, "notes": ["A learned potential took the relaxation's first steps, and DFT finished it. No distortion of lower symmetry was looked for, except any that an order of spins or orbitals brings, so the crystal may be unstable against one.", "The hull is built from a list of measured and predicted phases of these elements, in the same method. Most of those were relaxed by a learned potential and then loosely by DFT, which in a few left the potential's cell as it was.", "In our tests the cohesive energies of 22 transition metals missed by 0.4 eV per atom on average, and a compound carries its elements' errors in proportion.", "A label such as Se1 counts that element's sites, in the structure's order.", "The formation energy is relative to hcp Ru, trigonal Se and O₂ molecules.", "Our list of phases has no other structure of this formula, so none was compared.", "The calculation leaves out spin–orbit coupling, which is strong on Ru, and can change or remove the moments, and with them the order and any gap.", "r²SCAN can choose the wrong magnetic order, or give one to a crystal that really has none."], "caution": "Some of these results are doubtful; see the notes after them.", "values": {"formation_energy_eV_per_atom": -0.706, "energy_above_hull_meV_per_atom": 60, "cohesive_energy_eV_per_atom": 3.74, "band_gap_eV": 0.68, "gap_is_direct": false, "least_direct_gap_eV": 0.8, "density_g_per_cm3": 4.07, "volume_Å3_per_atom": 15.12, "magnetic_order": "antiferromagnetic", "kind_of_order_is_decided_in_this_method": true, "net_moment_μB_per_formula_unit": 0.0, "dimensions_of_bonding": 3, "is_polar": true, "nearest_neighbours_Å": {"Se–O": 1.59, "Ru–O": 1.93}, "neighbours": {"Ru": "6 O at 1.93 to 2.03 Å [RuO₆ octahedron, angles 85 to 94°]", "Se1 and Se3": "3 O at 1.70 to 1.81 Å [SeO₃ trigonal pyramid]", "Se2": "4 O (1 at 1.59, 1 at 1.60 and 2 at 1.72 Å) [SeO₄ tetrahedron, angles 100 to 120°]", "O1, O2, O3, O7, O8 and O9": "1 Se at 1.70 to 1.72 Å and 1 Ru at 1.93 to 2.03 Å (Se–O–Ru 116 to 134°)", "O4 and O6": "1 Se at 1.59 to 1.60 Å", "O5": "2 Se at 1.78 and 1.81 Å (138° apart)"}, "lowest_mixture_of_other_formulas": [{"formula": "SeO2", "space_group": "P4_2/mbc", "share_of_atoms": 0.692, "formation_energy_eV_per_atom": -0.705, "structure_is_from": "the Materials Project"}, {"formula": "Ru2O5", "space_group": "C2/c", "share_of_atoms": 0.269, "formation_energy_eV_per_atom": -1.031, "structure_is_from": "Alexandria"}, {"formula": "O2", "space_group": "C2/m", "share_of_atoms": 0.038, "formation_energy_eV_per_atom": -0.028, "structure_is_from": "the Materials Project"}], "energy_above_that_mixture_meV_per_atom": 60}, "structure": {"cell": {"a": 14.026, "b": 7.686, "c": 9.25, "beta": 127.96}, "sites": [["Ru", "4a", 0, 0.2456, 0], ["Se", "4a", 0.0804, 0.4683, 0.7998], ["Se", "4a", 0.2495, 0.0023, 0.2541], ["Se", "4a", 0.376, 0.4812, 0.6397], ["O", "4a", 0.0639, 0.4674, 0.9675], ["O", "4a", 0.0675, 0.3136, 0.2575], ["O", "4a", 0.1508, 0.144, 0.0795], ["O", "4a", 0.1828, 0.0954, 0.8213], ["O", "4a", 0.2391, 0.4431, 0.9259], ["O", "4a", 0.316, 0.1076, 0.6923], ["O", "4a", 0.3494, 0.1479, 0.4229], ["O", "4a", 0.4243, 0.3188, 0.2375], ["O", "4a", 0.4449, 0.4748, 0.5396]], "relaxed_in": "r²SCAN", "before_relaxation": {"source": "a calculated one from the Alexandria database", "space_group": "Cc", "cell": {"a": 14.359, "b": 7.722, "c": 9.494, "beta": 127.99}, "sites": [["Ru", "4a", 0, 0.2466, 0], ["Se", "4a", 0.0839, 0.4647, 0.8038], ["Se", "4a", 0.2481, 0.0002, 0.2555], ["Se", "4a", 0.3797, 0.477, 0.6447], ["O", "4a", 0.0605, 0.4692, 0.9625], ["O", "4a", 0.0656, 0.3165, 0.2531], ["O", "4a", 0.1502, 0.1452, 0.0809], ["O", "4a", 0.182, 0.0935, 0.8252], ["O", "4a", 0.2427, 0.4452, 0.9346], ["O", "4a", 0.3106, 0.1171, 0.6919], ["O", "4a", 0.3508, 0.1461, 0.4239], ["O", "4a", 0.4282, 0.3212, 0.2433], ["O", "4a", 0.4467, 0.474, 0.5428]]}}, "notes_on_the_results": {"notes": ["Through its 6 O, Ru shares corners with 6 Se. Through their 3 O, Se1 and Se3 each share corners with 2 Ru and 1 Se (Se–O–Se 138°). Through its 4 O, Se2 shares corners with 2 Ru.", "The band gap is indirect, from the zone-boundary point k = (1, 0, 0) to a point near k = (0.33, 0.18, −0.25). The least direct gap lies at the zone-boundary point k = (1, 0, 0). Here k is in the reciprocal axes of the conventional cell.", "Without a U, the gap in r²SCAN of a compound with moments on an open d shell can be several times too narrow."]}, "run_times": {"relaxation_and_ground_state": ["The learned potential PET-MAD, first guess at the structure, which DFT may not use (26 atoms): 15 s on 4 vCPUs (AMD EPYC).", "r²SCAN single point, 15 runs (spin-polarised): from 17 s (26 atoms, 48 k-points, light settings) to 59 s (26 atoms, 96 k-points) on 16 vCPUs (AMD EPYC), summing to 7.9 min.", "r²SCAN single point (26 atoms, 48 k-points, light settings): 29 s on 4 vCPUs (AMD EPYC).", "r²SCAN relaxation (26 atoms, 48 k-points, spin-polarised, 8 steps): 46 s on 16 vCPUs (AMD EPYC).", "r²SCAN single point with band energies, 2 runs (26 atoms, 96 k-points, spin-polarised): 1.9 min (bands at 75 k-points) and 2.7 min (bands at 196 k-points) on 16 vCPUs (AMD EPYC).", "Together these used 3.6 vCPU-hours."]}}